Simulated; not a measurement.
{"material": "amorphous SiO₂/largely crystalline HfO₂ with an oxide layer of 75% Sr and 25% Eu", "family": "dipole layers between amorphous silica and largely crystalline hafnia", "design": {"dopant": "Eu", "codopant": "Sr", "share": 75}, "added_cations_1e14_per_cm2": {"Eu": 1.81, "Sr": 5.44}, "method": "Learned potentials made this structure. NEP89 quenched the two films, and PET-MAD relaxed them, and then, with every mass set to 25 u, melted the middle of the stack at 5000 K, held it at 3200 K for 4.5 ps, cooled it to 1400 K in 9 ps and then to 100 K, and relaxed it. r²SCAN in VASP at 420 eV (PAW, Γ point, dipole correction) then relaxed it for up to 12 steps, towards 0.12 eV/Å. Atoms tagged 0 stayed where the potentials put them, and those tagged 2 moved as one body. A threshold shift is the vacuum step of a blank, which is the same stack with a layer of HfO₂, less this stack's. The learned potential is poor for open 4f shells, so it melted Y in place of Eu, and only the DFT relaxation tells the two apart. There Eu is trivalent, with its 4f electrons held in the core, so their levels are left out of the gap. Our DFT code has no PAW file of Eu, Gd or Yb with 4f in the core, so VASP calculated these cells. The undoped ones are our DFT code's.", "check_against_measurements": "This method missed its check: for six elements, differences between mean shifts were 0.32 V off, where 0.25 was allowed and predicting no change gives 0.44. That supports a large change's direction, and not its size. The other quantities are unchecked. No measured shift was compared for Eu. Measured with Sr alone, in other stacks: the most negative of five caps of unknown dose (Kirsch et al., Applied Physics Letters, 2008), whose shifts were 0.25 to 0.6 V in size (Sivasubramani et al., VLSI Symposium 2007).", "limits": "There is no silicon channel, gate metal or fixed charge, and the layer was put at the interface by hand. The potentials have no explicit long-range electrostatics. PET-MAD's energies favour large dipoles more than r²SCAN's do, so it probably exaggerates differences between layers. The slab's free faces can set its gap. The melt's height is fixed by an assumed volume for each oxide, which the added thickness mostly repeats.", "note": "This is one small glass. Its step scatters from glass to glass by 0.6 to 1.2 V, depending on the layer, so only the mean of many is a prediction. A state's shares are of its weight inside VASP's PAW spheres, and another division would give other shares.", "zero_of_the_shifts": "The blank only adds HfO₂ to HfO₂, which should shift nothing, yet its vacuum step lies 0.26 ± 0.05 V from that of the stack with no layer, for an unknown cause. So the zero of these shifts is unsure by about that much, and those from the blank were mostly more negative than the measured ones.", "threshold_shift_of_all_cells_V": {"mean": -1.008, "standard_error": 0.083, "cells": 128, "mean_from_the_stack_with_no_layer": -0.743}, "r2SCAN": {"vacuum_step_hafnia_less_silica_eV": -1.758, "slab_gap_eV": 3.092, "highest_filled_state_shares": {"Si": 0.01, "O": 0.96, "Hf": 0.0, "Eu": 0.01, "Sr": 0.01}, "lowest_empty_state_shares": {"Si": 0.0, "O": 0.15, "Hf": 0.85, "Eu": 0.0, "Sr": 0.0}, "threshold_shift_V": -0.108, "largest_force_left_eV_per_angstrom": 0.107, "dopants": {"Eu": {"effective_coordination_number": 5.49, "oxygen_bond_angstrom": 2.305, "share_of_its_oxygens_on_Si": 0.73, "share_of_its_oxygens_on_Hf": 0.36}, "Sr": {"effective_coordination_number": 5.06, "oxygen_bond_angstrom": 2.556, "share_of_its_oxygens_on_Si": 0.52, "share_of_its_oxygens_on_Hf": 0.63}}, "Si_O_Si_bridges": 41, "oxygens_on_one_Si": 14, "O_O_bonds": 0}, "structure_from_the_learned_potentials": {"cell_angstrom": [10.5, 10.5, 29.0], "elements": "Si O O O O Si O Si O O O O O O O O Si O O O O Si Si O Si Si Si Si O O O O O O O O O Si O O O Si Si O O O Si O Si Si Si Si O O Si O O O O O O O Si Si O O Si Si O Si O O O O O O O Hf O O O O O O Hf Hf Hf Hf Hf Hf Hf O O Hf Hf Hf Hf Hf Hf Hf Hf Hf Hf O O O O O Hf O O O Hf O O Hf O O O O O O O O O O O O O Hf O O Hf O O O O O Hf O O O O O Eu O O O Sr Sr O O Sr Sr O Eu O Sr O Sr O", "tags": "00000110011001011111111110001000100000011011111001110100100101001111111022111212111212111222212111111221221221112122111222122212221122221112211211111111111111111", "positions_angstrom": [[9.438, 1.567, 7.362], [3.667, 6.087, 7.522], [10.252, 8.343, 5.742], [7.912, 2.169, 7.515], [0.241, 3.894, 8.644], [3.175, 6.585, 12.553], [2.34, 5.194, 12.252], [0.986, 3.529, 7.27], [6.335, 0.138, 7.277], [7.046, 6.341, 11.768], [3.883, 3.902, 10.189], [3.45, 8.221, 9.045], [4.907, 9.695, 5.385], [0.178, 0.882, 11.256], [9.073, 8.654, 8.241], [10.399, 2.651, 13.174], [4.027, 9.991, 16.478], [4.856, 1.731, 11.546], [10.013, 5.003, 11.195], [10.292, 9.514, 14.771], [2.732, 7.785, 11.522], [6.563, 7.478, 10.734], [7.612, 9.783, 11.984], [1.668, 5.426, 9.823], [10.498, 5.13, 9.677], [6.342, 1.71, 7.632], [2.511, 9.424, 8.455], [1.383, 8.343, 5.945], [3.06, 7.06, 14.066], [2.467, 2.821, 7.393], [5.47, 8.047, 7.325], [5.261, 2.635, 6.816], [7.124, 0.245, 13.19], [9.355, 0.16, 6.582], [1.267, 4.969, 6.596], [10.402, 2.577, 6.506], [9.43, 6.233, 8.982], [3.481, 10.419, 5.797], [10.253, 1.352, 8.756], [1.943, 9.852, 9.945], [5.521, 6.88, 9.617], [2.72, 5.62, 6.275], [2.44, 4.347, 10.769], [8.655, 2.557, 10.604], [5.85, 2.188, 9.16], [6.215, 8.896, 11.552], [0.996, 1.919, 12.185], [7.583, 8.795, 5.997], [6.082, 9.27, 6.462], [5.165, 2.861, 10.498], [1.443, 8.706, 11.031], [9.346, 7.727, 9.477], [2.229, 6.995, 5.512], [0.18, 7.996, 10.343], [9.071, 9.065, 6.653], [2.196, 9.582, 5.226], [0.892, 9.148, 12.497], [1.453, 8.596, 7.551], [3.56, 4.339, 5.609], [7.974, 7.962, 10.214], [3.37, 10.364, 7.437], [4.669, 6.036, 12.335], [4.518, 7.212, 8.334], [3.714, 2.834, 6.296], [8.366, 10.498, 10.719], [6.577, 4.769, 13.819], [10.125, 8.61, 13.417], [6.068, 5.22, 12.359], [1.625, 3.028, 11.162], [9.442, 1.254, 10.263], [6.136, 3.944, 11.35], [3.457, 1.497, 5.366], [0.238, 9.857, 21.747], [3.743, 2.083, 21.955], [0.073, 3.754, 17.785], [5.866, 3.315, 15.97], [7.508, 8.757, 17.936], [7.242, 0.61, 23.336], [5.5, 3.75, 19.975], [7.237, 9.856, 21.748], [3.839, 3.715, 17.919], [6.874, 6.355, 18.884], [2.023, 3.463, 20.116], [5.489, 7.017, 23.767], [7.426, 4.603, 19.67], [3.741, 0.609, 23.334], [0.056, 5.234, 16.391], [7.122, 9.946, 19.598], [1.95, 7.438, 18.474], [1.99, 8.448, 22.231], [8.99, 3.201, 22.251], [8.988, 4.575, 23.72], [1.991, 1.76, 23.771], [8.91, 7.258, 18.521], [5.49, 8.447, 22.231], [0.064, 9.923, 19.582], [9.429, 2.061, 18.215], [5.463, 2.571, 17.761], [7.228, 4.834, 15.817], [5.615, 7.575, 17.87], [3.594, 4.724, 19.631], [7.239, 5.867, 23.346], [3.739, 5.868, 23.345], [6.028, 1.0, 19.024], [8.989, 7.016, 23.766], [5.488, 9.822, 23.698], [8.661, 6.183, 16.792], [1.988, 4.575, 23.72], [5.491, 3.199, 22.252], [5.43, 9.174, 16.46], [7.463, 3.537, 17.929], [1.86, 8.854, 20.018], [0.239, 5.866, 23.344], [3.042, 9.045, 17.452], [3.738, 4.607, 21.766], [0.241, 0.61, 23.334], [0.685, 1.028, 18.6], [1.326, 4.32, 15.149], [5.496, 8.718, 19.842], [0.239, 4.608, 21.765], [5.489, 4.575, 23.72], [7.24, 4.609, 21.765], [3.923, 6.517, 18.436], [0.24, 2.086, 21.956], [8.993, 9.82, 23.699], [1.988, 7.016, 23.765], [3.236, 10.031, 15.072], [3.74, 7.331, 21.949], [0.239, 7.33, 21.948], [8.99, 8.446, 22.231], [9.052, 5.835, 19.985], [9.112, 3.326, 20.077], [1.992, 3.199, 22.251], [8.991, 1.759, 23.773], [7.239, 7.33, 21.948], [7.242, 2.085, 21.957], [0.057, 8.624, 18.059], [5.886, 6.266, 16.322], [0.311, 4.71, 19.696], [5.493, 1.76, 23.773], [1.991, 9.822, 23.7], [1.738, 6.662, 16.507], [8.919, 8.636, 20.15], [3.735, 9.856, 21.746], [0.11, 4.879, 13.222], [8.664, 8.74, 12.761], [4.209, 0.986, 17.103], [2.081, 1.236, 13.131], [7.906, 9.933, 15.6], [0.873, 1.679, 15.241], [8.814, 0.596, 19.46], [0.069, 7.11, 13.902], [3.551, 0.197, 19.501], [7.812, 2.577, 12.738], [9.112, 4.509, 14.994], [1.756, 8.361, 15.213], [0.239, 6.206, 18.299], [4.144, 10.473, 12.721], [1.988, 5.985, 19.935], [3.66, 5.129, 15.777], [9.07, 1.361, 16.464]]}, "structure_after_r2SCAN": {"cell_angstrom": [10.5, 10.5, 29.0], "elements": "Si O O O O Si O Si O O O O O O O O Si O O O O Si Si O Si Si Si Si O O O O O O O O O Si O O O Si Si O O O Si O Si Si Si Si O O Si O O O O O O O Si Si O O Si Si O Si O O O O O O O Hf O O O O O O Hf Hf Hf Hf Hf Hf Hf O O Hf Hf Hf Hf Hf Hf Hf Hf Hf Hf O O O O O Hf O O O Hf O O Hf O O O O O O O O O O O O O Hf O O Hf O O O O O Hf O O O O O Eu O O O Sr Sr O O Sr Sr O Eu O Sr O Sr O", "tags": "00000110011001011111111110001000100000011011111001110100100101001111111022111212111212111222212111111221221221112122111222122212221122221112211211111111111111111", "positions_angstrom": [[9.438, 1.567, 7.362], [3.667, 6.087, 7.522], [10.252, 8.343, 5.742], [7.912, 2.169, 7.515], [0.241, 3.894, 8.644], [3.159, 6.603, 12.515], [2.35, 5.195, 12.225], [0.986, 3.529, 7.27], [6.335, 0.138, 7.277], [7.045, 6.425, 11.803], [3.844, 3.866, 10.177], [3.45, 8.221, 9.045], [4.907, 9.695, 5.385], [0.145, 0.864, 11.236], [9.073, 8.654, 8.241], [10.316, 2.613, 13.152], [3.988, 10.021, 16.398], [5.006, 1.843, 11.625], [9.952, 5.004, 11.154], [10.197, 9.58, 14.722], [2.696, 7.794, 11.497], [6.543, 7.506, 10.715], [7.56, 9.807, 11.94], [1.646, 5.433, 9.817], [10.478, 5.128, 9.658], [6.342, 1.71, 7.632], [2.511, 9.424, 8.455], [1.383, 8.343, 5.945], [3.012, 7.048, 14.031], [2.467, 2.821, 7.393], [5.47, 8.047, 7.325], [5.261, 2.635, 6.816], [7.064, 0.24, 13.168], [9.355, 0.16, 6.582], [1.267, 4.969, 6.596], [10.402, 2.577, 6.506], [9.43, 6.233, 8.982], [3.481, 10.419, 5.797], [10.253, 1.352, 8.756], [1.948, 9.872, 9.943], [5.513, 6.867, 9.614], [2.72, 5.62, 6.275], [2.411, 4.342, 10.755], [8.646, 2.59, 10.555], [5.832, 2.177, 9.156], [6.167, 8.935, 11.491], [0.938, 1.915, 12.169], [7.583, 8.795, 5.997], [6.082, 9.27, 6.462], [5.189, 2.914, 10.478], [1.416, 8.733, 11.027], [9.332, 7.725, 9.473], [2.229, 6.995, 5.512], [0.152, 8.026, 10.344], [9.071, 9.065, 6.653], [2.196, 9.582, 5.226], [0.87, 9.146, 12.507], [1.453, 8.596, 7.551], [3.56, 4.339, 5.609], [7.95, 7.977, 10.185], [3.37, 10.364, 7.437], [4.662, 6.084, 12.303], [4.518, 7.212, 8.334], [3.714, 2.834, 6.296], [8.305, 10.545, 10.687], [6.546, 4.764, 13.771], [10.057, 8.641, 13.39], [6.066, 5.275, 12.321], [1.557, 3.051, 11.164], [9.415, 1.268, 10.242], [6.148, 4.071, 11.229], [3.457, 1.497, 5.366], [0.196, 9.893, 21.605], [3.7, 2.119, 21.813], [0.018, 3.782, 17.719], [5.827, 3.286, 15.867], [7.471, 8.764, 17.837], [7.199, 0.647, 23.193], [5.457, 3.772, 19.853], [7.195, 9.893, 21.606], [3.811, 3.759, 17.806], [6.846, 6.391, 18.82], [1.992, 3.488, 19.992], [5.447, 7.054, 23.624], [7.386, 4.633, 19.553], [3.698, 0.646, 23.192], [0.023, 5.259, 16.336], [7.084, 9.964, 19.472], [1.92, 7.45, 18.374], [1.947, 8.484, 22.089], [8.948, 3.238, 22.109], [8.946, 4.612, 23.578], [1.948, 1.797, 23.629], [8.872, 7.275, 18.418], [5.447, 8.484, 22.089], [0.016, 9.928, 19.443], [9.396, 2.086, 18.153], [5.424, 2.599, 17.657], [7.207, 4.81, 15.771], [5.598, 7.567, 17.78], [3.555, 4.754, 19.509], [7.196, 5.904, 23.203], [3.696, 5.904, 23.203], [6.025, 1.025, 18.88], [8.946, 7.053, 23.624], [5.446, 9.858, 23.556], [8.618, 6.186, 16.725], [1.945, 4.612, 23.578], [5.448, 3.236, 22.11], [5.371, 9.177, 16.441], [7.409, 3.595, 17.803], [1.808, 8.874, 19.897], [0.197, 5.903, 23.202], [2.928, 9.109, 17.33], [3.695, 4.644, 21.624], [0.198, 0.647, 23.192], [0.646, 1.043, 18.486], [1.292, 4.286, 15.15], [5.476, 8.749, 19.756], [0.196, 4.645, 21.622], [5.447, 4.612, 23.577], [7.198, 4.646, 21.623], [3.896, 6.571, 18.372], [0.197, 2.122, 21.813], [8.95, 9.856, 23.557], [1.946, 7.053, 23.622], [3.282, 10.056, 14.953], [3.697, 7.367, 21.807], [0.196, 7.367, 21.805], [8.947, 8.483, 22.089], [9.016, 5.836, 19.862], [9.052, 3.343, 19.961], [1.949, 3.236, 22.109], [8.948, 1.796, 23.631], [7.197, 7.367, 21.806], [7.199, 2.122, 21.814], [0.011, 8.644, 17.925], [5.861, 6.238, 16.275], [0.276, 4.744, 19.581], [5.45, 1.796, 23.631], [1.948, 9.859, 23.557], [1.717, 6.65, 16.446], [8.888, 8.654, 20.025], [3.692, 9.892, 21.604], [0.065, 4.885, 13.189], [8.624, 8.77, 12.686], [4.163, 1.019, 17.02], [2.055, 1.268, 13.101], [7.838, 9.992, 15.538], [0.807, 1.728, 15.227], [8.782, 0.601, 19.356], [-0.032, 7.142, 13.899], [3.451, 0.289, 19.389], [7.689, 2.562, 12.664], [9.079, 4.503, 14.977], [1.707, 8.433, 15.168], [0.2, 6.247, 18.217], [4.132, 10.525, 12.651], [1.948, 5.996, 19.816], [3.625, 5.094, 15.626], [8.997, 1.418, 16.412]]}, "run_times": ["melt and quench of 2 cells with the learned potential PET-MAD, 64 runs (161 atoms): 1,931 to 5,747 s each on 4 vCPUs (AMD EPYC, Intel Xeon).", "r²SCAN relaxation in VASP, 128 runs (161 atoms): 1,063 to 5,224 s each on 16 vCPUs (AMD EPYC, Intel Xeon).", "HSE06 single point in VASP, 4 runs (161 atoms): 1,303 to 2,457 s each on 16 vCPUs (AMD EPYC, Intel Xeon)."]}